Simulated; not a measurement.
{"formula": "Ti6ZnBi2", "space_group": "P-62m", "property": "magnetic ground state among collinear orders", "method": {"name": "r²SCAN", "program": "dft", "known_error": "On metals with no moment on V to Ni or in an f shell in our tests, it told rightly whether a magnet has a net moment or is an antiferromagnet in 4 of 7, gave moments to 7 of 18 that have no magnetic order, and made weak magnets' moments several times too large. Its competing phases and elements may have used any of our builds. Put on one zero, their energies agreed within 0.13 meV per atom in nine of ten, but about one magnetic run in fifty ended in another state."}, "notes": ["The moments are spins alone, and a site's is that within a sphere whose radius is about 0.4 of its atom's shortest bond.", "A label such as Ti1 counts that element's sites, in the structure's order.", "The values with spin–orbit coupling rest on a further run, with no atom moved and the spins started along c. All the others leave it out."], "caution": "Some of these results are doubtful; see the notes after them.", "values": {"magnetic_order": "antiferromagnetic", "kind_of_order_is_decided_in_this_method": false, "net_moment_μB_per_formula_unit": 0.0, "site_moments_μB": {"Ti1": [0.29, -0.29, 0.25, -0.25], "Ti2": [0.09, -0.09, 0.05, -0.05]}, "with_spin_orbit": {"sizes_of_spin_moments_μB": {"Ti": {"from": 0.08, "to": 0.3}}}, "without_it_on_the_same_k_points": {"sizes_of_spin_moments_μB": {"Ti": {"from": 0.07, "to": 0.28}}}, "list_of_orders": [{"order": "the ground state's order (spins opposed in none of the Ti1–Ti1 pairs at 3.73 Å and 2/3 at 3.90 Å)", "energy_meV_per_magnetic_atom": -2.0}, {"order": "parallel spins (0.2 μB on Ti)", "energy_meV_per_magnetic_atom": 0}, {"order": "spins opposed in all of the Ti1–Ti1 pairs at 3.73 Å and all at 3.90 Å (0.3 μB on only 2/3 of the Ti)", "energy_meV_per_magnetic_atom": 0.9}, {"order": "no moments", "energy_meV_per_magnetic_atom": 1.0}]}, "structure": {"cell": {"a": 7.249, "c": 3.726}, "sites": [["Ti", "3f", 0.3849, 0, 0], ["Ti", "3g", 0.7672, 0, 0.5], ["Zn", "1a", 0, 0, 0], ["Bi", "2d", "1/3", "2/3", 0.5]], "relaxed_in": "r²SCAN", "starting_structure": "a calculated one from the Open Quantum Materials Database"}, "ground_state": {"method": "r²SCAN", "program": "dft", "energy_above_hull_meV_per_atom": 36}, "notes_on_the_results": {"notes": ["By their coarse meshes of k-points, the list's energies can be several meV off.", "The magnetic order is undecided, since the lowest states are too close to rank with confidence. One of them has a net moment of 0.6 μB per formula unit, and the values are for another. Spins are parallel out to 3.73 Å, and opposed in 2/3 of the Ti1–Ti1 pairs at 3.90 Å and in none at 4.83 Å. The spins form (100) layers 1.4 to 2.4 Å apart, three up and three down. DFT often gives a metal weak moments that the real one lacks, so this one's may not be real.", "This is the lowest state found from seven collinear starts. The list's distances and energies, per magnetic atom, are from rougher runs with fewer k-points, on the structure relaxed from parallel spins. With the full k-points, and relaxed only where that promised a gain, this state lies 1.5 meV per magnetic atom below parallel spins. Relaxing this order promised next to no gain, so its structure is the one to which the parallel start relaxed. The atoms that count as magnetic here are half of the Ti."]}}